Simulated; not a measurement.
{"formula": "Ru2Ge3", "space_group": "Pbcn", "property": "point defect", "of": {"defect": "Al on Ge's site", "site": ["Ge", "8d", 0.1749, 0.0666, 0.5878]}, "method": {"name": "DD-RSH-CAM supercell at one k-point, with the atoms relaxed from where r²SCAN left them after a search in PBEsol, and corrected for its size, with r²SCAN's changes of energy in a larger supercell of 160 atoms", "program": "VASP 6.6.1, with our DFT code for the band gap and the permittivities, and pydefect 0.10.1 for the correction", "known_error": "Four deep acceptors' levels were 0.4 to 1.2 eV deeper than measured; those tests had no larger supercell and no relaxation in the hybrid."}, "notes": ["This method can miss carriers that trap themselves on low-spin Co in its oxides, so it may miss one on Ru here, and a shallow level may in truth be deep.", "Only the nearest neighbours are listed, so longer bonds may be left out. An element's sites are numbered in the order in which the structure lists them.", "A shallow level's depth isn't the hybrid's own, since the model takes its mass and permittivity from the study in r²SCAN.", "The remaining notes are on the crystal's structure and ground state.", "In an intermetallic compound, boride, carbide or silicide of a transition metal, the gap in r²SCAN can be too wide as well as too narrow."], "caution": "Some of these results are doubtful; see the notes after them.", "structure": {"cell": {"a": 11.462, "b": 9.248, "c": 5.726}, "sites": [["Ru", "4c", 0, 0.0434, 0.25], ["Ru", "4c", 0, 0.5741, 0.25], ["Ru", "8d", 0.2462, 0.1877, 0.2414], ["Ge", "8d", 0.074, 0.2158, 0.9591], ["Ge", "8d", 0.1344, 0.3989, 0.4025], ["Ge", "8d", 0.1749, 0.0666, 0.5878]], "relaxed_in": "r²SCAN", "starting_structure": "a calculated one from the Materials Project"}, "values": {"host_band_gap_eV": 0.64, "stable_charges": [0, -1], "transition_levels": [{"charges": "0/-1", "above_valence_band_eV": 0.0, "below_conduction_band_eV": 0.64, "kind": "shallow acceptor"}]}, "ground_state": {"method": "r²SCAN", "program": "our DFT code", "energy_above_hull_meV_per_atom": 0, "magnetic_order": "none"}, "notes_on_the_results": {"notes": ["Those differ slightly, which adds to the error of any difference between the runs, and can by itself fail a check.", "Charges from +1 to −1 were calculated, in a supercell of 80 atoms whose images lie 10.9 Å apart. There, at one mean-value k-point, away from Γ, VASP relaxed 50 defect structures with PBEsol, and then, with r²SCAN, the best at each charge that the defect held. A relaxation stops, often at its first step in the second functional, once it is predicted to gain under 4 meV more in the first or 8 meV in the second, and that gain is counted. One that runs out of steps may have up to 50 meV left. The size correction (after Kumagai and Oba) uses a static permittivity of 57 to 106 by axis, from our DFT code's perturbation theory with r²SCAN. That functional gives this crystal a direct gap of only 0.53 eV, so the permittivity is a rough one, from a coarse k-mesh that avoids the points of high symmetry. Each of three sites of Ge had its own search through the charges. The numbers here are for the site Ge3, on which the defect costs least in r²SCAN, to within 0.05 eV, at a charge of −1.", "VASP then relaxed the perfect cell and two of the defect's structures in DD-RSH-CAM, on the same lattice. The perfect cell's atoms moved by up to 0.01 Å, which gained 0.01 eV, and the defect's structures were given the same moves beforehand. The valence-band top is the perfect cell's highest level, moved by r²SCAN's step from its k-point to the true top, and the gap of 0.6 eV is DD-RSH-CAM's by our DFT code. DD-RSH-CAM's share of exact exchange falls from 100% at short range to 4% at long range, which is the inverse of the crystal's electronic permittivity, and is half way between at 0.3 Å. Where a band edge is made of d levels whose shell isn't full, DD-RSH-CAM's gap can be far too wide: by 1 to 3 eV in the monoxides from MnO to NiO (Liu et al., 2020, J. Phys.: Condens. Matter 32, 015502). In our tests it is 0.7 eV too wide in TiO₂, whose shell is empty, and in LiCoO₂, whose cobalt has no moment, it is 6.5 eV where HSE06 gives 4.2.", "With r²SCAN, VASP also relaxed the states that are stable or nearly so in a larger supercell, of 160 atoms whose images lie 14.7 Å apart, and corrected them likewise. That changed their energies by −0.01 eV at −1. DD-RSH-CAM wasn't run in that cell, and its energies at those charges are given the same changes.", "As the Fermi level rises through the gap, the defect's charge goes from 0 to −1. (0/−1) is shallow: no deeper state of its hole was found, and a hydrogen-like model with a calculated band mass of 0.26 free-electron masses binds it by under 0.01 eV. No positive state was found to be stable in the gap.", "Counting from the valence-band top, the study from r²SCAN's energies, in HSE06's gap of 0.9 eV, has (0/−1) shallow, under 0.01 eV from the valence-band top by a hydrogen-like model.", "At a charge of −1, it has 5 Ru at 2.44 to 2.77 Å and 4 Ge at 2.74 to 2.91 Å, where Ge had 5 Ru at 2.42 to 2.79 Å and 4 Ge at 2.78 to 2.95 Å.", "In DD-RSH-CAM some of the charge is in a band at a charge of 0, so that state is left out.", "The defect's own relaxation in DD-RSH-CAM gained 0.01 eV at −1.", "The levels on the other sites are only for information, and are from r²SCAN's energies in the first supercell, counted from HSE06's valence-band top. On Ge1 it costs 0.19 eV more in mid-gap, and has (0/−1) shallow, under 0.01 eV from the valence-band top by a hydrogen-like model. On Ge2 it costs 0.28 eV more in mid-gap, and has (0/−1) shallow, under 0.01 eV from the valence-band top by a hydrogen-like model.", "These further numbers aren't settled. A state at a charge of 0 isn't counted, since some of the charge is in a band. If it is counted, then by DD-RSH-CAM's own states, at 0 and −1, (0/−1) lies 0.31 eV inside the valence band. The energy of so spread a hole depends on the cell. At its one k-point, the perfect crystal's highest filled level lies 0.45 eV below the valence-band top, and the hole gains up to 0.08 eV by exchange with itself."]}, "run_times": {"this_property": ["Our DFT code, r²SCAN DFPT permittivity and Born charges with their ground state (40 atoms, 72 k-points, further k-points of its own for the field's response): 7.0 min on 16 vCPUs (AMD EPYC).", "Our DFT code, RPA@r²SCAN dielectric matrix at one q-point with its ground state (40 atoms, 2 k-points, 2,532 empty bands, 100 eV screening cutoff): 4.2 min on 16 vCPUs (AMD EPYC).", "Our DFT code, DD-RSH-CAM single point (40 atoms, 16 k-points): 5.7 min on 32 vCPUs (AMD EPYC).", "Our DFT code, DD-RSH-CAM's screened stand-in single point with band energies (40 atoms, 16 k-points, bands at 4 k-points): 8.1 min on 32 vCPUs (AMD EPYC).", "Our DFT code, r²SCAN single point (40 atoms, 16 k-points): 32 s on 4 vCPUs (AMD EPYC).", "Our DFT code, HSE06 single point with band energies (40 atoms, 16 k-points, bands at 4 k-points): 6.2 min on 32 vCPUs (AMD EPYC).", "Our DFT code, r²SCAN single point with band energies (40 atoms, 32 k-points, bands at 4 k-points): 18 s on 16 vCPUs (AMD EPYC).", "Our DFT code, r²SCAN DFPT permittivity and Born charges with their ground state (40 atoms, 16 k-points): 25 min on 16 vCPUs (AMD EPYC).", "Our DFT code, r²SCAN DFPT Γ-point phonons with their ground state (40 atoms, 16 k-points): 6.5 h on 16 vCPUs (AMD EPYC).", "pydefect, finite-size charge corrections, 49 runs: 2 to 3 s each on 4 vCPUs, summing to 1.7 min.", "Its runs, timed or not, include those on the perfect crystal, and the semilocal search for the defect's structures."]}}